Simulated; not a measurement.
{"formula": "ZnGeAsP", "space_group": "R3m", "property": "orbital make-up of the electronic states", "method": {"name": "r²SCAN, with Löwdin's projections of the states", "program": "our DFT code", "known_error": "In our tests on 61 crystals, our DFT code and VASP agreed within 0.05 eV on a centre and 1 point on a share nine times in ten, but another choice of orbitals often changes a share by 10 to 60% of itself, and typically moves a centre by 0.1 eV, or by 0.3 for an early metal's d and 0.7 for a metal's p."}, "notes": ["Our DFT code projects the states on free atoms' orbitals, made orthogonal by Löwdin's method, and our own script averages over energy, so counts and shares are approximate.", "A shell's centre is the mean energy of the middle 80% of its filled states, over all its element's atoms, and its marks are the means around their 10% and 90% points. Its count includes its share of the bonds, so a formally empty shell has one too.", "In our tests against measurement (in arXiv:1505.05245 and arXiv:2007.11150), r²SCAN put the d states of Zn and Cd 1.6 to 3.2 eV too high.", "Energies are from the Fermi level, and states are counted down to −17 eV. A shell may have gaps between its marks, so its centre is a mean and needn't be a level. Weight in a distant band can pull a mark far out, and the centre too.", "Densities of states are of both spins, and are converged to about 5%, except beside narrow peaks and in dips. Those at the Fermi level are averaged over about 0.1 eV, so beside a steep edge they take in its tail.", "The rest of the states lies in shells that aren't named, such as most elements' outer s, or in no orbital, as between the atoms. Most metals' empty p shells aren't projected on, so their neighbours' counts and shares take in part of that weight."], "caution": "The crystal's structure or ground state is in some doubt; see the notes after the results.", "structure": {"cell": {"a": 3.927, "c": 19.224}, "sites": [["Zn", "3a", 0, 0, 0], ["Ge", "3a", 0, 0, 0.4774], ["As", "3a", 0, 0, 0.8661], ["P", "3a", 0, 0, 0.3593]], "relaxed_in": "r²SCAN", "starting_structure": "a calculated one from the Alexandria database"}, "values": {"filled_shells": {"Zn 3d": {"electrons_per_atom": 10.0, "centre_eV": -7.19, "lower_mark_eV": -7.5, "upper_mark_eV": -6.6}, "Ge 4s": {"electrons_per_atom": 1.3, "centre_eV": -10.02, "lower_mark_eV": -13.6, "upper_mark_eV": -6.2}, "Ge 4p": {"electrons_per_atom": 2.4, "centre_eV": null, "lower_mark_eV": null, "upper_mark_eV": -2.5}, "As 4s": {"electrons_per_atom": 1.7, "centre_eV": -11.62, "lower_mark_eV": -13.7, "upper_mark_eV": -5.7}, "As 4p": {"electrons_per_atom": 3.6, "centre_eV": -3.88, "lower_mark_eV": -8.1, "upper_mark_eV": -1.7}, "P 3p": {"electrons_per_atom": 4.3, "centre_eV": -3.14, "lower_mark_eV": -6.9, "upper_mark_eV": -1.0}}, "states_at_the_fermi_level_per_eV_per_atom": 0.033, "mean_states_per_eV_per_atom_in_ranges_from_the_fermi_level": {"−1.5 to 0 eV": 0.22, "−0.3 to 0 eV": 0.05, "0 to 0.3 eV": 0.043, "0 to 1.5 eV": 0.21}, "shares_at_the_fermi_level_percent": {"P 3p": 46, "As 4p": 23, "Ge 4s": 10, "Ge 4p": 7, "As 4s": 4, "Zn 3d": 3, "the rest": 6}, "states_at_the_fermi_level_per_eV_per_atom_of_its_element": {"Zn 3d": 0.005, "Ge 4s": 0.013, "Ge 4p": 0.01, "As 4s": 0.005, "As 4p": 0.03, "P 3p": 0.061}}, "ground_state": {"method": "r²SCAN", "program": "our DFT code", "energy_above_hull_meV_per_atom": 48, "magnetic_order": "none"}, "notes_on_the_results": {"notes": ["Part of Ge 4p lies far down, among the s bands, which pull its lower mark down to −11.9 eV, and can pull its centre too, which comes out at −5.33 eV, so neither is given as a value.", "Within 1.5 eV of the Fermi level the density of states, per eV and atom and averaged over about 0.1 eV, is highest (0.49) at the lower end of that range. Within 1.5 eV of the Fermi level it is lowest (0.025) at +0.05 eV.", "The remaining notes are on the crystal's structure and ground state.", "Another structure of this formula, one from the Materials Project in space group I2_12_12_1, lies 41 meV per atom below the crystal.", "The ground state's bands, in r²SCAN, touch or overlap only slightly, and that functional can close a real gap."]}, "run_times": {"this_property": ["Our DFT code, r²SCAN single point with density of states (4 atoms, 11×11×11 k-mesh, 20×20×20 k-mesh for the density of states): 18 s on 16 vCPUs (AMD EPYC)."]}}